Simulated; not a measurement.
{"formula": "CsAcMnSe3", "space_group": "Cmcm", "property": "band gap", "method": {"name": "HSE06, without phonons or spin–orbit coupling, but for the values that name the coupling", "program": "dft", "known_error": "In our tests on eight chalcogenides of divalent manganese, HSE06 missed the measured gap by 0.3 eV on average, and was about 1 eV too narrow in the one oxide."}, "notes": ["Whether the gap is direct is judged in the zone of the magnetic cell, which is twice as large as the crystal's primitive cell and folds its bands.", "Excitations within a partly filled d shell can absorb light far below this gap.", "That is with the moments along c, and is only an estimate, since a magnet's band edges may be other states in the two methods.", "The remaining notes are on the crystal's structure and ground state.", "r²SCAN+rVV10 can choose the wrong magnetic order, or give one to a crystal that really has none."], "values": {"band_gap_eV": 3.07, "gap_type": "indirect, but nearly direct", "least_direct_gap_eV": 3.09, "band_gap_with_spin_orbit_eV": 3.06}, "structure": {"cell": {"a": 4.476, "b": 15.474, "c": 11.976}, "sites": [["Cs", "4c", 0, 0.2606, 0.25], ["Mn", "4c", 0, 0.5409, 0.25], ["Ac", "4a", 0, 0, 0], ["Se", "4c", 0, 0.9491, 0.25], ["Se", "8f", 0, 0.3738, 0.573]], "relaxed_in": "r²SCAN+rVV10", "starting_structure": "a guess, made by putting other elements into another crystal's structure, and relaxing or resizing it with learned potentials"}, "ground_state": {"method": "r²SCAN+rVV10", "program": "dft", "energy_above_hull_meV_per_atom": 44, "band_gap_eV": 2.18, "band_gap_with_spin_orbit_eV": 2.16, "magnetic_order": "antiferromagnetic"}, "notes_on_the_results": {"notes": ["The gap with spin–orbit coupling is HSE06's, less the 0.01 eV that the coupling takes from the gap in r²SCAN+rVV10 on this structure."]}, "run_times": {"this_property": ["HSE06 single point with band energies (24 atoms, 6 k-points, bands at 3 k-points, spin-polarised): 36 s on 32 vCPUs (AMD EPYC)."]}}